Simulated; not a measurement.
{"material": "amorphous Ge₁₁Se₈₉", "nominal_atomic_percent": {"Ge": 11.0, "Se": 89.0}, "how_its_cells_were_made": "A learned potential (a NEP) cooled 6 melts of about 100 atoms (starting temperature 1200 K) at 0.7 K/ps, under 0.3 GPa, and another, PET-MAD, annealed them. VASP, in r²SCAN+rVV10 without spin, then relaxed each glass's atoms and volume at 0 K. The melts were cooled under a load, which was chosen to bring six trial glasses near their measured densities. So fast a quench leaves more disorder than a real glass has, and the composition may really crystallise or unmix.", "cells": 6, "density": {"method": "The volume that VASP's r²SCAN+rVV10 gave after the learned potential's quench.", "known_error": "It was about 4% under the measured density in 32 chalcogenide glasses and films.", "g_per_cm3": 4.19}, "thermal_conductivity": {"method": "Calculated by the harmonic theory of Allen and Feldman, in r²SCAN+rVV10 without spin, by our plane-wave PAW DFT code. That relaxed each cell's atoms again at its volume, to 0.003 eV/Å, and found its force constants by perturbation theory, at 300 eV and Γ. They were interpolated to 4×4×4 wavevectors, with the long-ranged forces of the Born charges. Those forces are left out in cell 4, where the filled and empty levels at that k-point, which may be a defect's, lie within 0.5 eV, and the levels there are smeared by 0.05 eV. A mode's diffusivity sums its couplings to the others by the heat flux, and we gave that sum's delta function a Gaussian's standard deviation of 0.35 to 0.36 meV, which is four spacings of the lower half of the modes. The modes have Bose–Einstein statistics, and the structure is frozen at every temperature. Anharmonicity, the long free paths of sound waves, any electrons' heat and a film's interfaces are left out.", "known_error": "It usually reads low, and it failed its check on changes. For about 35 chalcogenide glasses and films at room temperature, it gave a median of about 0.75 of the measured value, and 0.6 to 1.15 for eight in ten. Most bulk selenides read about 0.7, as did Ge₂Sb₂Te₅, the best-measured film, while one laboratory's films and two Te-rich glasses mostly read high. It followed the changes among bulk Ge–Ga–Se glasses, but among like tellurides it did worse than assuming none. Other temperatures are unchecked, and many such glasses soften or crystallise below 600 K.", "numerical_tests": "In tests on about ten chalcogenide cells, another k-point moved the value at 300 K by up to 4%, and the recommended 500 eV by about 1% at most. Leaving out the Born charges' forces lowered it by 2 to 6%. VASP's force constants, with our own sum, gave 7% more in one cell. Twice the atoms moved GeSe₂'s by −1 ± 3%.", "cautions": ["Some of these results are doubtful; see the notes after them."], "at_300_k_w_per_m_k": 0.129, "its_standard_error_over_the_cells": 0.002, "by_cell_at_300_k_w_per_m_k": {"1": 0.126, "2": 0.12, "3": 0.133, "4": 0.131, "5": 0.136, "6": 0.127}, "thermal_diffusivity_at_300_k_mm2_per_s": 0.101, "by_temperature_w_per_m_k": {"100 K": 0.119, "150 K": 0.124, "200 K": 0.127, "250 K": 0.128, "300 K": 0.129, "400 K": 0.129, "500 K": 0.13, "600 K": 0.13}, "notes_on_the_results": {"cautions": ["In cell 2, some interpolated modes away from Γ are imaginary, and are left out."]}}, "minimum_thermal_conductivity": {"method": "Cahill and Pohl's formula, for comparison, with the speeds of sound from Voigt's averages of VASP's r²SCAN+rVV10 elastic constants. For those a learned potential proposed how the ions follow a strain.", "known_error": "It reads high. For about 35 chalcogenides, the value at 300 K was a median 1.3 times the measured one, and 1.1 to 2.1 for eight in ten. Such cells' Young's moduli average about 14% under the measured ones, so the speeds are probably a little low.", "longitudinal_and_transverse_speeds_km_per_s": [1.92, 1.0], "at_300_k_w_per_m_k": 0.22, "at_high_temperature_w_per_m_k": 0.22}, "thermodynamics": {"method": "Our harmonic sums over the same r²SCAN+rVV10 modes of our DFT code, at constant volume.", "known_error": "They weren't checked against measurements. They leave out anharmonicity, expansion, the glass transition and the configurational entropy.", "heat_capacity_j_per_g_k": {"100 K": 0.225, "150 K": 0.265, "200 K": 0.286, "250 K": 0.296, "300 K": 0.303, "400 K": 0.309, "500 K": 0.313, "600 K": 0.314}, "vibrational_entropy_at_300_k_j_per_k_and_mole_of_atoms": 43.2, "zero_point_energy_mev_per_atom": 25.8}, "vibrations": {"method": "Our sums over the same harmonic r²SCAN+rVV10 modes and Allen–Feldman diffusivities of our DFT code, with the cells pooled. A participation ratio is 1 where all atoms share a mode's energy equally.", "known_error": "They weren't checked against measurements. In four cells of various glasses, VASP's wavenumbers agreed within about 5 cm⁻¹ (root mean square). So small a cell describes the lowest band poorly, and overstates a localised mode's participation ratio.", "columns": ["per cent of the modes", "their mean diffusivity in mm²/s", "per cent of the conductivity at 300 K", "their mean participation ratio at Γ", "per cent of the infrared intensity at Γ, by the Born charges of cells 1, 2, 3, 5 and 6"], "by_wavenumber_per_cm": {"0 to 20": [4.0, 0.374, 15.3, 0.44, 0.1], "20 to 40": [10.9, 0.243, 27.4, 0.49, 0.7], "40 to 60": [11.5, 0.171, 20.4, 0.47, 1.5], "60 to 80": [10.2, 0.131, 13.8, 0.43, 1.9], "80 to 100": [9.2, 0.091, 8.5, 0.4, 3.0], "100 to 120": [9.5, 0.07, 6.8, 0.35, 3.7], "120 to 140": [6.7, 0.039, 2.6, 0.25, 2.4], "140 to 160": [1.1, 0.006, 0.1, 0.1, 0.6], "160 to 180": [0.2, 0.0, 0.0, 0.03, 0.1], "180 to 200": [3.2, 0.004, 0.1, 0.06, 1.8], "200 to 220": [2.9, 0.008, 0.2, 0.07, 4.4], "220 to 240": [5.9, 0.015, 0.8, 0.1, 10.4], "240 to 260": [8.1, 0.022, 1.7, 0.15, 26.4], "260 to 280": [10.1, 0.018, 1.7, 0.14, 21.0], "280 to 300": [4.8, 0.012, 0.5, 0.09, 15.9], "300 to 320": [1.7, 0.008, 0.1, 0.07, 6.1], "320 to 340": [0.1, 0.0, 0.0, 0.04, 0.1]}}, "dielectric_response": {"method": "Perturbation theory in r²SCAN+rVV10 by our DFT code, on one shifted k-point, with the ions' part from the harmonic modes at Γ. One soft mode can dominate that part in a cell, so these are medians over cells 1, 2, 3, 5 and 6.", "known_error": "These weren't checked against measurements, and defect levels in a quenched cell's gap can inflate them. In 99 chalcogenide cells the electronic constant was a median 6% above that of a method in VASP, and the static one 9%.", "electronic_dielectric_constant": 6.66, "static_dielectric_constant": 8.1, "mean_born_charges_e": {"Ge": 2.35, "Se": -0.29}}, "run_times": ["r²SCAN+rVV10 relaxation, perturbation theory with a field and Allen–Feldman sums in our DFT code, 5 runs (100 atoms): 1,087 to 1,254 s each on 16 vCPUs (AMD EPYC).", "r²SCAN+rVV10 relaxation, perturbation theory and Allen–Feldman sums in our DFT code (100 atoms): 1,209 s on 16 vCPUs (AMD EPYC)."]}